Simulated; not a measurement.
{"formula": "MgNiCo5O12", "space_group": "P1", "property": "refractive index and optical absorption", "method": {"name": "r²SCAN+U+rVV10 by independent particles, moved to HSE06's gap, without excitons, local fields, phonons or spin–orbit coupling", "program": "dft", "known_error": "In our test on pyrite, in which so large a shift was set by d levels, this method put the edge of absorption over 1 eV too high."}, "notes": ["In a magnet one shift for all transitions is crude, and those within an ion's own shell, which colour many such crystals, are missing. Local fields would lower the index and the absorption most for light polarised perpendicular to its layers. In our tests on four layered semiconductors, that index less the one within the layers was 0.2 to 0.6 too high, so a large birefringence may be half the real one, and a small one many times too small or of the wrong sign.", "The onsets share the error of HSE06's gap. In our tests on 44 magnetic insulators of 3d metals, HSE06 missed the measured gap, mostly an edge of absorption, by 0.7 eV on average, and was usually too wide.", "The remaining notes are on the crystal's structure and ground state.", "In our tests on oxides, the gap in r²SCAN with a U missed measured ones by 0.5 eV on average, and was about as often too wide as too narrow.", "r²SCAN+U+rVV10 can choose the wrong magnetic order, or give one to a crystal that really has none."], "caution": "Some of these results are doubtful; see the notes after them.", "structure": {"cell": {"a": 4.825, "b": 4.826, "c": 9.331, "alpha": 85.14, "beta": 80.11, "gamma": 60}, "sites": [["Mg", "1a", 0.0889, -0.1592, 0.0021], ["Ni", "1a", 0.1809, 0.8394, 0.7259], ["Co", "1a", 0.0018, 0.1722, 0.2628], ["Co", "1a", 0.3357, 0.5032, 0.2659], ["Co", "1a", 0.5101, 0.1728, 0.7386], ["Co", "1a", 0.6658, 0.8381, 0.2659], ["Co", "1a", 0.844, 0.5061, 0.7367], ["O", "1a", 0.0385, 0.5167, 0.1531], ["O", "1a", -0.0322, 0.8362, 0.3649], ["O", "1a", 0.1394, 0.1588, 0.8436], ["O", "1a", 0.2085, 0.4998, 0.6334], ["O", "1a", 0.3656, 0.8333, 0.1539], ["O", "1a", 0.305, 0.1706, 0.3638], ["O", "1a", 0.4608, 0.5231, 0.8434], ["O", "1a", 0.5546, 0.8357, 0.6334], ["O", "1a", 0.6312, 0.5076, 0.3638], ["O", "1a", 0.7107, 0.1606, 0.1539], ["O", "1a", 0.8726, 0.1817, 0.6331], ["O", "1a", 0.8252, 0.8373, 0.8434]], "relaxed_in": "r²SCAN+U+rVV10 (U = 2.4 eV on Ni and 2.3 eV on Co)", "starting_structure": "a calculated one from the Materials Project"}, "values": {"refractive_index_at_long_wavelengths": 2.68, "electronic_permittivity": 7.17, "refractive_index_at_589_nm": 3.01, "refractive_index_at_589_nm_by_polarisation": {"perpendicular to the ab plane": 2.51, "along b": 3.23, "nearly perpendicular to the bc plane": 3.24}, "birefringence_at_long_wavelengths": 0.547, "birefringence_at_589_nm": 0.725, "abbe_number": null, "onset_of_direct_absorption_at_1_per_μm_eV": 2.63, "onset_above_band_gap_eV": 0.12, "onset_of_direct_absorption_at_10_per_μm_eV": 2.7, "direct_absorption_at_589_nm_per_μm": 0, "efficiency_of_an_ideal_solar_cell_0.5_μm_thick_by_direct_absorption_percent": 10.1}, "ground_state": {"method": "r²SCAN+U+rVV10", "program": "dft", "energy_above_hull_meV_per_atom": 136, "magnetic_order": "antiferromagnetic"}, "notes_on_the_results": {"notes": ["The shift to HSE06's gap, of 1.03 eV, is probably set by d or f levels. It would then be false for the other transitions, and this spectrum far from the real one.", "Every transition is moved up by 1.03 eV, which makes the least direct gap 2.56 eV, as in HSE06. The band gap in HSE06 is 2.51 eV, and without phonons nothing is absorbed between the two. The calculated cell, of 38 atoms, is nearly 6 copies of a smaller one, whose bands it folds together, so the least direct gap here may be an indirect gap of that smaller cell.", "The transition across r²SCAN+U+rVV10's least direct gap is forbidden or nearly so: its Kane energy 2|p|²/m is under 0.01 eV. The first transition at that point whose mean Kane energy is 1 eV or more lies 2.74 eV higher.", "The polarisations' onsets lie close together: their spread, from where one reaches 1 per μm to where all do, is 0.03 eV.", "Up to 10 eV, the mean ε₂, smoothed by 0.1 eV, has peaks of 9.3 at 3.9 eV and 11 at 5.6 eV.", "The mean index rises by 0.4963 from 656 to 486 nm, for an Abbe number of 4.1, which doesn't count, since the crystal absorbs at or near those wavelengths.", "Sunlight (AM1.5G) offers 6.1 mA/cm² above the band gap of 2.51 eV, of which a film 500 nm thick on a mirror, with no reflection at its front, absorbs 5.0 by direct transitions. With only the radiative loss of a perfect absorber with that gap, a film's efficiency would be 10.1%.", "If this gap lies between the filled and the empty d levels of Ni, HSE06 may overstate it, since in pyrite it sets such levels over 1 eV farther apart than GW does (Zhang and Jiang, 2021, Front. Chem. 9, 747972). The onsets would then be too high, and the index too low.", "The remaining notes are on the crystal's structure and ground state.", "The crystal's relaxation moved far from the starting structure.", "The crystal's structure is within 0.1 Å of space group Cm."]}, "run_times": {"this_property": ["HSE06 single point with band energies (38 atoms, 20 k-points, bands at 8 k-points, spin-polarised): 8.4 min on 16 vCPUs (Intel Xeon).", "r²SCAN+U+rVV10 single point with independent-particle optics (38 atoms, 112 k-points, 56-point k-mesh for the optics, 336 bands, k·p interpolation between the k-points, spin-polarised): 5.3 min on 16 vCPUs (Intel Xeon).", "r²SCAN+U+rVV10 single point with independent-particle optics (38 atoms, 112 k-points, 1 k-point for the optics, 110 empty bands, spin-polarised): 13 min on 16 vCPUs (Intel Xeon).", "Together these used 7.2 vCPU-hours."]}}